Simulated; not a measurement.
{"material": "Al0.75Sc0.25N with La on 8.33% of the cation sites, as a (0001) film at 0% biaxial strain", "series": ["Wurtzites with 4 La on cation sites, in a cell of 48 formula units, as a film at 0% strain: the host changes", "Al0.75Sc0.25N with 4 X on cation sites, in a cell of 48 formula units, as a film at 0% strain: the element X changes", "Al0.75Sc0.25N with n La on cation sites, in a cell of 48 formula units, as a film at 0% strain: the number n changes", "Al0.75Sc0.25N with 4 La on cation sites, in a cell of 48 formula units, as a film: the strain changes"], "method": "Plane-wave PAW DFT in our DFT code, with static nuclei, in a neutral periodic cell of 48 formula units, Al32Sc12La4N48. Structures were searched with the learned potential PET-MAD, which also proposed the steps, and relaxed on r²SCAN+rVV10's forces at the k-point (¼, ¼, ¼). Values in r²SCAN, PBEsol and LDA are each relaxed again in that functional, on its own lattice, and HSE06's are single points on the r²SCAN+rVV10 structures. Energies, gaps and charges are taken on four k-points that include Γ, after a search for lower electronic states, which also tries spin in the main method, and in the others if the gap is narrow. A gap is between the last filled and the first empty level there, a defect's included. The smooth cutoff is centred at 570 eV, or 510 eV in HSE06. The film is a bulk cell with no surfaces, whose plane is held at this strain from the same composition's stress-free wurtzite phase (positive is tensile). Its height is free. The cations are in one fixed quasi-random arrangement. VASP 6.6.1 repeated the r²SCAN+rVV10 points at (¼, ¼, ¼) and 600 eV. Coordinations are Hoppe's effective ones, with their weighted bond lengths. The layered structure is the wurtzite's own cell, relaxed with each column's mean buckling held at zero, so it needn't be a minimum. Two cells' levels are lined up by the mean electrostatic potential at their N atoms. There is no vibrational, surface or interface energy.", "known_errors": ["The checks against measurements give mean differences, for r²SCAN+rVV10 unless another method is named. Our marks were set beforehand. A value's is in brackets, and changes between compositions or stresses have to be within 50% of their size, with 80% going the right way.", "The lattice constant a, against AlScN and GaScN films: 0.8% off on 13 values (mark 1%); the changes are 31% off; 9 of 9 go the right way. This met our marks.", "The ratio c/a, against AlScN, AlBN, GaScN and ZnMgO films: 0.9% off on 20 values (mark 1.5%); the changes are 33% off; 12 of 12 go the right way. This met our marks.", "The HSE06 gap, against AlScN, AlBN, AlYN and ZnMgO films: 12% off on 13 values (mark 10%); the changes are 39% off; 7 of 8 go the right way. This missed our marks.", "The dopant's share past which rock salt is lower than wurtzite, against where it first appears in films: 33% off on 4 values (mark 25%). This missed our marks. It's 49% against 35 to 40% in AlScN, 37% against 58% in ZnMgO, and 19% against 30% in AlCrN.", "Other dopants weren't checked, nor the effects of vacancies or strain.", "VASP's r²SCAN+rVV10 differs by 1% on 7 energies (of 339 meV per formula unit on average).", "In undoped crystals, on 33 energies (of 350 meV per formula unit on average), the differences from the RPA are 3% for r²SCAN+rVV10, 5% for r²SCAN, 9% for PBEsol, 6% for LDA and 4% for HSE06.", "A doped cell's stress-free phases are searched twice, the second time harder. So a lower form may remain.", "Another quasi-random arrangement of the dopants changed 36 energies between phases by 5% on average, and 27 meV per formula unit at most."], "energy_over_the_wurtzite_phase_meV_per_formula_unit": {"layered hexagonal (held flat)": {"r²SCAN+rVV10": 342.5, "r²SCAN": 346.2, "PBEsol": 295.6, "LDA": 300.0, "HSE06": 336.9, "r²SCAN+rVV10 in VASP": 342.1, "methods_agree_on_the_sign": "yes"}}, "lowest_of_these": {"r²SCAN+rVV10": "wurtzite", "r²SCAN": "wurtzite", "PBEsol": "wurtzite", "LDA": "wurtzite", "HSE06": "wurtzite", "r²SCAN+rVV10 in VASP": "wurtzite"}, "changes": {"from": "Al0.75Sc0.25N with La on 8.33% of the cation sites, stress-free", "the layered hexagonal (held flat) phase's energy over the wurtzite phase's, in meV per formula unit": {"r²SCAN+rVV10": 162.1, "r²SCAN": 157.8, "PBEsol": 160.2, "LDA": 167.2, "HSE06": 161.6, "methods_agree_on_the_sign": "yes"}, "the wurtzite phase's gap, in eV": {"r²SCAN+rVV10": 0.0, "r²SCAN": 0.0, "PBEsol": 0.0, "LDA": 0.0, "HSE06": 0.0, "methods_agree_on_the_sign": "too close to tell"}, "the wurtzite phase's last filled and first empty levels, in eV": {"HSE06": [0.0, 0.0]}}, "phases": {"wurtzite": {"search": "PET-MAD relaxed 17 starts, of which 17 kept this phase, and r²SCAN+rVV10 refined 1.", "r²SCAN+rVV10": {"a_A": 3.292, "c_A": 5.093, "c_over_a": 1.547, "mean_u": 0.3932, "least_and_most_buckling_of_a_column_A": [0.2, 0.68], "volume_per_cation_site_A3": 23.9, "by_element": {"Al": {"coordination": 4.0, "bond_A": 1.913, "bader_charge_e": 2.49}, "La": {"coordination": 4.0, "bond_A": 2.324, "bader_charge_e": 1.79}, "Sc": {"coordination": 4.0, "bond_A": 2.093, "bader_charge_e": 1.88}, "N": {"coordination": 3.6, "bond_A": 1.951, "bader_charge_e": -2.28}}, "mean_stress_in_the_plane_GPa": 0.0}, "r²SCAN": {"a_A": 3.296, "c_A": 5.106}, "PBEsol": {"a_A": 3.297, "c_A": 5.075}, "LDA": {"a_A": 3.272, "c_A": 5.026}, "gap_eV": {"r²SCAN+rVV10": 2.94, "r²SCAN": 2.97, "PBEsol": 2.55, "LDA": 2.49, "HSE06": 3.77}}, "layered hexagonal (held flat)": {"r²SCAN+rVV10": {"a_A": 3.292, "c_A": 4.701, "c_over_a": 1.428, "mean_u": 0.5, "least_and_most_buckling_of_a_column_A": [0.0, 0.0], "volume_per_cation_site_A3": 22.06, "by_element": {"Al": {"coordination": 3.4, "bond_A": 1.852, "bader_charge_e": 2.5}, "La": {"coordination": 4.2, "bond_A": 2.265, "bader_charge_e": 1.73}, "Sc": {"coordination": 4.0, "bond_A": 2.039, "bader_charge_e": 1.86}, "N": {"coordination": 3.2, "bond_A": 1.892, "bader_charge_e": -2.28}}, "mean_stress_in_the_plane_GPa": -23.1}, "r²SCAN": {"a_A": 3.296, "c_A": 4.733}, "PBEsol": {"a_A": 3.297, "c_A": 4.65}, "LDA": {"a_A": 3.272, "c_A": 4.565}, "gap_eV": {"r²SCAN+rVV10": 1.86, "r²SCAN": 1.91, "PBEsol": 1.45, "LDA": 1.39, "HSE06": 2.54}, "last_filled_and_first_empty_levels'_shifts_from_the_wurtzite_phase_eV": {"HSE06": [0.75, -0.48]}}}, "r²SCAN+rVV10_structure_of_the_wurtzite_phase": {"cell_A": [[9.876, 0.0, 0.0], [0.0, 11.403, 0.0], [0.0, 0.0, 10.186]], "fractional_positions": {"Al": "0.0006 0.0036 0.9990; 0.1593 0.2457 0.0177; 0.9998 0.1567 0.2543; 0.1638 0.4031 0.2540; 0.9936 0.9956 0.4990; 0.1563 0.2423 0.4954; 0.9973 0.1458 0.7477; 0.0016 0.4934 0.0256; 0.1643 0.9277 0.2545; 0.9976 0.4996 0.5055; 0.1613 0.7545 0.5188; 0.9901 0.6712 0.7484; 0.1605 0.9192 0.7453; 0.3357 0.1737 0.2640; 0.5052 0.4079 0.2703; 0.5102 0.2431 0.5011; 0.3284 0.4930 0.0257; 0.5007 0.7645 0.9971; 0.5077 0.9265 0.2555; 0.5061 0.7582 0.5024; 0.4997 0.9169 0.7444; 0.8411 0.2372 0.0140; 0.6653 0.1618 0.2567; 0.6727 0.9965 0.5029; 0.8352 0.2339 0.4974; 0.6737 0.1524 0.7447; 0.8314 0.7645 0.9908; 0.8279 0.9291 0.2493; 0.6725 0.5060 0.5031; 0.8345 0.7549 0.5137; 0.6693 0.6885 0.7430; 0.8381 0.9177 0.7484", "La": "0.1780 0.4084 0.7623; 0.0054 0.6875 0.2518; 0.8337 0.3989 0.7516; 0.6554 0.5135 0.9912", "Sc": "0.1646 0.7536 0.9715; 0.3213 0.9994 0.0118; 0.4943 0.2485 0.9942; 0.3323 0.9936 0.4783; 0.3307 0.1527 0.7358; 0.4992 0.4167 0.7190; 0.3395 0.6822 0.2333; 0.3300 0.5049 0.4689; 0.3470 0.6724 0.7446; 0.6696 0.9976 0.9894; 0.8330 0.4041 0.2504; 0.6642 0.6811 0.2562", "N": "0.0005 0.9997 0.1901; 0.1649 0.2388 0.2051; 0.9981 0.1559 0.4378; 0.1488 0.4054 0.4465; 0.9983 0.9900 0.6853; 0.1482 0.2203 0.6770; 0.0012 0.1660 0.9428; 0.1648 0.4142 0.9948; 0.0100 0.4893 0.2098; 0.1902 0.7871 0.1665; 0.9988 0.6687 0.4784; 0.1441 0.9067 0.4388; 0.0024 0.5191 0.6889; 0.1561 0.7553 0.7126; 0.9788 0.6543 0.9496; 0.1528 0.9302 0.9281; 0.3353 0.0091 0.2291; 0.5027 0.2494 0.2075; 0.3350 0.1804 0.4514; 0.5176 0.4081 0.4592; 0.3309 0.9787 0.6850; 0.5178 0.2338 0.6875; 0.3134 0.1700 0.9451; 0.4588 0.4126 0.9258; 0.3369 0.4859 0.2212; 0.5045 0.7756 0.1823; 0.3310 0.6938 0.4473; 0.5207 0.9137 0.4396; 0.3421 0.5144 0.6644; 0.5138 0.7642 0.6847; 0.3515 0.6546 0.9637; 0.4869 0.9176 0.9309; 0.6640 0.0068 0.1967; 0.8335 0.2245 0.2000; 0.6684 0.1586 0.4432; 0.8329 0.4094 0.4696; 0.6679 0.9919 0.6960; 0.8371 0.2074 0.6779; 0.6822 0.1738 0.9321; 0.8531 0.3992 0.9933; 0.6541 0.5007 0.2221; 0.8152 0.7791 0.1742; 0.6724 0.6721 0.4589; 0.8329 0.9150 0.4408; 0.6591 0.5283 0.6956; 0.8351 0.7594 0.6975; 0.6649 0.7088 0.9291; 0.8513 0.9208 0.9333"}}, "run_times": ["one phase's search with PET-MAD, and its r²SCAN+rVV10 relaxations in our DFT code, 2 runs (96 atoms): 236 to 328 s each on 4 vCPUs (AMD EPYC).", "one phase's r²SCAN+rVV10 relaxations in our DFT code as a clamped film, with starts and steps from PET-MAD (96 atoms): 108 s on 8 vCPUs (AMD EPYC).", "one route's r²SCAN+rVV10 relaxations and elastic bands in our DFT code, with starts and steps from PET-MAD (96 atoms): 788 s on 8 vCPUs (Intel Xeon).", "r²SCAN+rVV10 single points in our DFT code, with a search for lower electronic states and Bader charges (96 atoms): 851 s on 8 vCPUs (Intel Xeon).", "the phases, bands and saddle relaxed again in r²SCAN, in our DFT code, with steps from PET-MAD (96 atoms): 804 s on 8 vCPUs (Intel Xeon).", "r²SCAN single points in our DFT code, with a search for lower electronic states (96 atoms): 222 s on 8 vCPUs (AMD EPYC).", "the phases, bands and saddle relaxed again in PBEsol, in our DFT code, with steps from PET-MAD (96 atoms): 634 s on 8 vCPUs (Intel Xeon).", "PBEsol single points in our DFT code, with a search for lower electronic states (96 atoms): 90 s on 8 vCPUs (Intel Xeon).", "the phases, bands and saddle relaxed again in LDA, in our DFT code, with steps from PET-MAD (96 atoms): 756 s on 8 vCPUs (Intel Xeon).", "LDA single points in our DFT code, with a search for lower electronic states (96 atoms): 138 s on 8 vCPUs (Intel Xeon).", "HSE06 single points in our DFT code, with a search for lower electronic states (96 atoms): 762 s on 16 vCPUs (Intel Xeon)."]}